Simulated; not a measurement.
{"formula": "Ni6ZnGe", "space_group": "P-6m2", "property": "Bader charges", "method": {"name": "r²SCAN, with Bader's analysis of the density", "program": "our DFT code", "known_error": "In our tests on over 100 crystals, our DFT code's and VASP's mean charges of an element differed by 0.01 e in the median, and by about 0.3 e at most, in perchlorates, where our DFT code's match a calculation with all the electrons."}, "notes": ["A Bader charge is not an oxidation state: in a salt it's usually smaller, and in an alloy it also counts how the atoms share the space.", "Our own script averages the atoms' charges, and gives any maximum of the density on a bond between two like atoms of a non-metal or metalloid to those atoms.", "Electrons between the atoms, as in an electride, count as an atom's unless the density has a maximum there."], "caution": "The crystal's structure or ground state is in some doubt; see the notes after the results.", "values": {"mean_charges_e": {"Ni": -0.08, "Zn": 0.31, "Ge": 0.16}, "mean_basin_volumes_Å3": {"Ni": 10.9, "Zn": 10.5, "Ge": 12.6}}, "structure": {"cell": {"a": 5.026, "c": 4.034}, "sites": [["Ni", "3j", 0.5023, 0.4977, 0], ["Ni", "3k", 0.8315, 0.1685, 0.5], ["Zn", "1a", 0, 0, 0], ["Ge", "1d", "1/3", "2/3", 0.5]], "relaxed_in": "r²SCAN", "starting_structure": "a calculated one from the Alexandria database"}, "ground_state": {"method": "r²SCAN", "program": "our DFT code", "energy_above_hull_meV_per_atom": 22, "magnetic_order": "antiferromagnetic", "kind_of_order_is_decided_in_this_method": false}, "notes_on_the_results": {"notes": ["The remaining notes are on the crystal's structure and ground state.", "The magnetic order is undecided, since the lowest states are too close to rank with confidence. DFT often gives a metal weak moments that the real one lacks, so this one's may not be real.", "In its magnetic order, a distortion strains the crystal by up to 0.3%, which is averaged out in the structure that is given."]}, "run_times": {"this_property": ["Our DFT code, r²SCAN single point with Bader charges (16 atoms, 600 k-points, spin-polarised): 96 s on 16 vCPUs (AMD EPYC)."]}}